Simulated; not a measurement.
{"formula": "Ba3BiSb", "space_group": "P2_1/c", "property": "orbital make-up of the electronic states", "method": {"name": "r²SCAN+rVV10, with Löwdin's projections of the states", "program": "our DFT code", "known_error": "In our tests on 61 crystals, our DFT code and VASP agreed within 0.05 eV on a centre and 1 point on a share nine times in ten, but another choice of orbitals often changes a share by 10 to 60% of itself, and typically moves a centre by 0.1 eV, or by 0.3 for an early metal's d and 0.7 for a metal's p."}, "notes": ["Our DFT code projects the states on free atoms' orbitals, made orthogonal by Löwdin's method, and our own script averages over energy, so counts and shares are approximate.", "A shell's centre is the mean energy of the middle 80% of its filled states, over all its element's atoms, and its marks are the means around their 10% and 90% points. Its count includes its share of the bonds, so a formally empty shell has one too.", "Energies are from the valence-band top, and states are counted down to −17 eV. A shell may have gaps between its marks, so its centre is a mean and needn't be a level. Weight in a distant band can pull a mark far out, and the centre too.", "The shares of the highest filled and the lowest empty state are means over any states that are degenerate with them. Those within 0.3 eV can differ, since a flatter band nearby can outweigh that state.", "The rest of the states lies in shells that aren't named, such as most elements' outer s, or in no orbital, as between the atoms. At the lowest empty state it is so large that the named shells are a poor description. Most metals' empty p shells aren't projected on, so their neighbours' counts and shares take in part of that weight.", "The empty d shell of Ba is projected on for the shares, and not for the counts.", "The d shell of Ba is wide enough to take in part of the neighbours' states, so its weight in the filled states can be too high.", "These states are calculated without spin–orbit coupling, which would split Ba 5p, Bi 6p and Sb 5p.", "The remaining notes are on the crystal's structure and ground state.", "Without spin–orbit coupling, a narrow gap in r²SCAN+rVV10 of a compound of Sb, Te, Hg or Tl can be too wide as well as too narrow.", "With spin–orbit coupling a gap in r²SCAN+rVV10 is usually too narrow, so it needn't be nearer the real one than the gap without."], "values": {"filled_shells": {"Ba 5p": {"electrons_per_atom": 6.0, "centre_eV": -13.77, "lower_mark_eV": -14.1, "upper_mark_eV": -13.3}, "Bi 6s": {"electrons_per_atom": 1.8, "centre_eV": -9.68, "lower_mark_eV": -9.9, "upper_mark_eV": -9.6}, "Bi 6p": {"electrons_per_atom": 4.9, "centre_eV": -1.17, "lower_mark_eV": -1.9, "upper_mark_eV": -0.6}, "Sb 5s": {"electrons_per_atom": 1.8, "centre_eV": -7.78, "lower_mark_eV": -8.2, "upper_mark_eV": -7.6}, "Sb 5p": {"electrons_per_atom": 5.0, "centre_eV": -0.99, "lower_mark_eV": -1.9, "upper_mark_eV": -0.2}}, "shares_within_0.3_eV_of_the_valence_band_top_percent": {"Sb 5p": 65, "Ba 5d": 24, "Bi 6p": 6, "the rest": 5}, "shares_within_0.3_eV_of_the_conduction_band_bottom_percent": {"Ba 5d": 76, "Bi 6p": 5, "Sb 5p": 2, "Bi 6s": 1, "the rest": 16}, "shares_of_the_highest_filled_state_percent": {"Sb 5p": 67, "Ba 5d": 24, "Bi 6p": 3, "the rest": 6}, "shares_of_the_lowest_empty_state_percent": {"Ba 5d": 32, "Bi 6s": 11, "Bi 6p": 4, "Sb 5s": 3, "Sb 5p": 1, "the rest": 48}}, "structure": {"cell": {"a": 10.126, "b": 9.435, "c": 9.603, "beta": 100.3}, "sites": [["Ba", "4e", 0.0599, 0.011, 0.2216], ["Ba", "4e", 0.2756, 0.111, 0.5883], ["Ba", "4e", 0.3785, 0.7049, 0.4787], ["Bi", "4e", 0.4115, 0.0659, 0.2639], ["Sb", "4e", 0.065, 0.7135, 0.0196]], "relaxed_in": "r²SCAN+rVV10", "starting_structure": "a calculated one from the Alexandria database"}, "ground_state": {"method": "r²SCAN+rVV10", "program": "our DFT code", "energy_above_hull_meV_per_atom": 36, "magnetic_order": "none"}, "notes_on_the_results": {"notes": ["The highest energy at which Ba 5p holds most of the states is −13.25 eV, and the next band begins 3.40 eV above that."]}, "run_times": {"this_property": ["Our DFT code, r²SCAN+rVV10 single point with density of states, 2 runs (20 atoms, 3×3×3 k-mesh, 6×6×6 k-mesh for the density of states): 99 s to 1.9 min each on 16 vCPUs (AMD EPYC).", "Of these, the runs added for the analysis of the shells (methods run: r²SCAN+rVV10) used 26 vCPU-minutes.", "Of these, the runs added for the analysis of the band edges (methods run: r²SCAN+rVV10) used 31 vCPU-minutes.", "A calculation may also rest on runs that weren't added for it."]}}